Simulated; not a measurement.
{"formula": "Au4Sb2Te3", "space_group": "C2/m", "property": "orbital make-up of the electronic states", "method": {"name": "r²SCAN+rVV10, with Löwdin's projections of the states", "program": "our DFT code", "known_error": "In our tests on 61 crystals, our DFT code and VASP agreed within 0.05 eV on a centre and 1 point on a share nine times in ten, but another choice of orbitals often changes a share by 10 to 60% of itself, and typically moves a centre by 0.1 eV, or by 0.3 for an early metal's d and 0.7 for a metal's p."}, "notes": ["Our DFT code projects the states on free atoms' orbitals, made orthogonal by Löwdin's method, and our own script averages over energy, so counts and shares are approximate.", "A shell's centre is the mean energy of the middle 80% of its filled states, over all its element's atoms, and its marks are the means around their 10% and 90% points. Its count includes its share of the bonds, so a formally empty shell has one too.", "Energies are from the Fermi level, and states are counted down to −12 eV, or −17 for Sb 5s, Sb 5p, Te 5s and Te 5p. A shell may have gaps between its marks, so its centre is a mean and needn't be a level. Weight in a distant band can pull a mark far out, and the centre too.", "Densities of states are of both spins, and are converged to about 5%, except beside narrow peaks and in dips. Those at the Fermi level are averaged over about 0.1 eV, so beside a steep edge they take in its tail.", "The rest of the states lies in shells that aren't named, such as most elements' outer s, or in no orbital, as between the atoms. Most metals' empty p shells aren't projected on, so their neighbours' counts and shares take in part of that weight.", "These states are calculated without spin–orbit coupling, which would split Au 5d, Sb 5p and Te 5p."], "structure": {"cell": {"a": 12.267, "b": 4.128, "c": 9.556, "beta": 116.52}, "sites": [["Au", "4i", 0.105, 0, 0.3383], ["Au", "4i", 0.3274, 0, 0.9901], ["Sb", "4i", 0.2437, 0, 0.6667], ["Te", "2a", 0, 0, 0], ["Te", "4i", 0.4377, 0, 0.3108]], "relaxed_in": "r²SCAN+rVV10", "starting_structure": "a calculated one from the Alexandria database"}, "values": {"filled_shells": {"Au 5d": {"electrons_per_atom": 9.6, "centre_eV": -4.71, "lower_mark_eV": -6.0, "upper_mark_eV": -3.1}, "Sb 5s": {"electrons_per_atom": 1.8, "centre_eV": -9.26, "lower_mark_eV": -11.5, "upper_mark_eV": -2.9}, "Sb 5p": {"electrons_per_atom": 3.2, "centre_eV": -3.65, "lower_mark_eV": -7.1, "upper_mark_eV": -0.7}, "Te 5s": {"electrons_per_atom": 1.9, "centre_eV": -11.65, "lower_mark_eV": -12.9, "upper_mark_eV": -5.5}, "Te 5p": {"electrons_per_atom": 4.3, "centre_eV": -3.49, "lower_mark_eV": -6.5, "upper_mark_eV": -0.7}}, "states_at_the_fermi_level_per_eV_per_atom": 0.45, "mean_states_per_eV_per_atom_in_ranges_from_the_fermi_level": {"−1.5 to 0 eV": 0.48, "−0.3 to 0 eV": 0.44, "0 to 0.3 eV": 0.44, "0 to 1.5 eV": 0.41}, "shares_at_the_fermi_level_percent": {"Te 5p": 42, "Sb 5p": 25, "Au 5d": 14, "Sb 5s": 3, "Te 5s": 2, "the rest": 14}, "states_at_the_fermi_level_per_eV_per_atom_of_its_element": {"Au 5d": 0.15, "Sb 5s": 0.056, "Sb 5p": 0.51, "Te 5s": 0.023, "Te 5p": 0.57}}, "ground_state": {"method": "r²SCAN+rVV10", "program": "our DFT code", "energy_above_hull_meV_per_atom": 75, "magnetic_order": "none"}, "notes_on_the_results": {"notes": ["Within 1.5 eV of the Fermi level the density of states, per eV and atom and averaged over about 0.1 eV, is highest (0.56) at the lower end of that range. Within 1.5 eV of the Fermi level it is lowest (0.36) at +1.30 eV."]}, "run_times": {"this_property": ["Our DFT code, r²SCAN+rVV10 single point with density of states (9 atoms, 10×10×10 k-mesh, 18×18×18 k-mesh for the density of states): 2.2 min on 16 vCPUs (AMD EPYC)."]}}